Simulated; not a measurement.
{"formula": "RhPd2Sn2", "space_group": "Cmc2_1", "property": "electric field gradients and quadrupole couplings", "method": {"name": "r²SCAN", "program": "our DFT code", "known_error": "In our tests on 74 crystals, 83 quadrupole couplings of various elements lay typically 10% from the measured ones, and within 25% four times in five, though small ones can be far off."}, "notes": ["The gradients are for atoms at rest. Vzz is the tensor's principal value of largest size. A coupling is the size of eQVzz/h, for the isotope's tabulated quadrupole moment Q (Stone, IAEA, INDC(NDS)-0833, 2021). A site's number counts its element's sites in the structure's order.", "Spin–orbit coupling is left out, which can move the gradients at and beside Sn. In our tests it moved some heavy elements' by next to nothing, and Bi's in Bi₂Se₃ by over half."], "caution": "Some of these results are doubtful; see the notes after them.", "values": {"sites": {"Rh": {"Vzz_1e21_V_per_m2": -1.93, "asymmetry": 0.61}, "Pd1": {"Vzz_1e21_V_per_m2": -5.06, "asymmetry": 0.4, "Vzz_axis": "towards a neighbouring Rh", "isotope": "105Pd", "quadrupole_coupling_size_MHz": 80.8, "highest_NQR_line_MHz": 23.5}, "Pd2": {"Vzz_1e21_V_per_m2": 4.62, "asymmetry": 0.93, "Vzz_axis": "along a", "isotope": "105Pd", "quadrupole_coupling_size_MHz": 73.7, "highest_NQR_line_MHz": 19.7}, "Sn1": {"Vzz_1e21_V_per_m2": 11.6, "asymmetry": 0.35}, "Sn2": {"Vzz_1e21_V_per_m2": 13.3, "asymmetry": 0.27}}}, "structure": {"cell": {"a": 4.327, "b": 14.38, "c": 5.531}, "sites": [["Rh", "4a", 0, 0.1278, 0], ["Pd", "4a", 0, 0.3275, 0.1674], ["Pd", "4a", 0, 0.4755, 0.7592], ["Sn", "4a", 0, 0.0631, 0.5318], ["Sn", "4a", 0, 0.2897, 0.6829]], "relaxed_in": "r²SCAN", "starting_structure": "a calculated one from the Alexandria database"}, "ground_state": {"method": "r²SCAN", "program": "our DFT code", "energy_above_hull_meV_per_atom": 45, "magnetic_order": "none"}, "notes_on_the_results": {"notes": ["By Löwdin's projections, Pd1's d orbitals hold 9.37 electrons, and dxy + dx²−y² − (dxz + dyz)/2 − dz² is −0.05, with z along the axis of Vzz; Pd2's d orbitals hold 9.37 electrons, and dxy + dx²−y² − (dxz + dyz)/2 − dz² is +0.05, with z along the axis of Vzz. These counts move charge from anions to cations, so they compare only between sites with like neighbours, and to about 0.03 electron. A positive imbalance makes Vzz more positive, but uneven p orbitals, which aren't counted, often outweigh it.", "The gradient at Pd1 and Pd2 is what is left of large parts that cancel. In our repeats of gradients over 0.3 × 10²¹ V/m² that passed our other checks, our DFT code's and VASP's sizes differed by over a quarter at 3 of 36 sites of Pd and 12 of 55 of Pt.", "At Rh, Sn1 and Sn2, a coarser mesh of k-points may change the gradient by up to a quarter, or by 0.04 × 10²¹ V/m² where it is small.", "Where the asymmetry is near 1, Vzz's sign and axis say little."]}, "run_times": {"this_property": ["Our DFT code, r²SCAN single point with electric field gradients, 2 runs (10 atoms): 32 s (1,050 k-points) and 61 s (2,352 k-points) on 16 vCPUs (AMD EPYC).", "Our DFT code, r²SCAN single point (10 atoms, 560 k-points): 78 s on 4 vCPUs (AMD EPYC).", "Together these used 30 vCPU-minutes."]}}